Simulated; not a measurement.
{"formula": "Nd2Zr2O7", "space_group": "Fd-3m", "property": "relaxed structure and ground state", "method": {"name": "rVV10", "program": "VASP 6.6.1", "in_general": "The crystal is relaxed with density functional theory in VASP, a plane-wave PAW code, using rVV10, a nonlocal van der Waals functional, with spin. DFT starts from a learned potential's guess (PET-MAD or PET-OMat) where that lies near the starting structure, and from the starting structure too where the guess goes far. A few collinear magnetic orders are tried wherever a moment survives, and the relaxation keeps the starting symmetry unless such an order lowers it. All this is at 0 K, for perfectly ordered crystals, without zero-point energy, spin–orbit coupling or a Hubbard U. VASP gives the energies, forces and stresses, and our own optimiser moves the atoms and the cell, with the stress corrected for the finite cutoff.", "caveats": ["Holding 4f in the core can leave false steps in formation energy against La and Lu, which keep it in the valence. We haven't measured them in rVV10. A frozen 4f shell overstates the lanthanides' contraction. In our r²SCAN tests against measured cells, insulators' volumes were typically 2% too large with Pr or Nd and 1 to 2% too small with Dy to Tm, against 0.5% too large with Y, La or Lu.", "Our PAW files hold the 4f electrons of Nd in the core, as those of a trivalent ion, so its 4f moments and levels are left out unless a method treats that shell by name."]}, "notes": ["Nd is calculated as trivalent, with its 4f electrons held in the core, so their moment and levels are left out.", "Holding 4f in the core can leave false steps in formation energy against La and Lu, which keep it in the valence. We haven't measured them in rVV10. A frozen 4f shell overstates the lanthanides' contraction. In our r²SCAN tests against measured cells, insulators' volumes were typically 2% too large with Pr or Nd and 1 to 2% too small with Dy to Tm, against 0.5% too large with Y, La or Lu."], "structure": {"origin_choice": 2, "cell": {"a": 10.805}, "sites": [["Nd", "16c", 0, 0, 0], ["Zr", "16d", 0.5, 0.5, 0.5], ["O", "8a", 0.125, 0.125, 0.125], ["O", "48f", 0.4156, 0.125, 0.125]], "relaxed_in": "rVV10", "starting_structure": "a measured one from the Crystallography Open Database", "before_relaxation": {"space_group": "Fd-3m", "origin_choice": 2, "cell": {"a": 10.684}, "sites": [["Nd", "16c", 0, 0, 0], ["Zr", "16d", 0.5, 0.5, 0.5], ["O", "8a", 0.125, 0.125, 0.125], ["O", "48f", 0.4154, 0.125, 0.125]]}}, "values": {"volume_Å3_per_atom": 14.33, "density_g_per_cm3": 6.14, "formation_energy_eV_per_atom": -3.669, "band_gap_eV": 3.43, "least_direct_gap_eV": 3.45, "magnetic_order_without_4f_moments": "none"}, "measured": ["Measured at an unlisted temperature: a = 10.684 Å (Physica Status Solidi, Sectio B: Basic Research 101, 765, 1980; COD 1530978). The relaxed volume is 3.4% larger. In the measured cell, the relaxed fractional coordinates put every atom within 0.01 Å of its measured place."], "notes_on_the_results": {"notes": ["Relaxed Nd₂Zr₂O₇: space group Fd-3m, 22 atoms in the primitive cell, 14.33 Å³ per atom, 6.14 g/cm³", "Neighbours: Nd has 8 O (2 at 2.34 and 6 at 2.62 Å). Zr has 6 O at 2.12 Å [ZrO₆ octahedron, angles 82 to 98°]. O1 has 4 Nd at 2.34 Å. O2 has 2 Zr at 2.12 Å (129° apart) and 2 Nd at 2.62 Å. The shortest Nd–Nd distance is 3.82 Å, Nd–Zr 3.82 Å and Zr–Zr 3.82 Å.", "Formation energy: −3.669 eV per atom, from double hcp Nd (space group P6_3/mmc), hcp Zr (space group P6_3/mmc) and O₂ molecules.", "Magnetism: no moments survive from a start with parallel spins. Nd's 4f moment is left out, since its 4f electrons are held in the core.", "Band gap (rVV10): 3.43 eV, indirect, from X to Γ. The least direct gap is 3.45 eV, at Γ."]}, "run_times": {"this_calculation": ["The learned potential PET-OMat, first guess at the structure, which DFT may not use (22 atoms): 9 s on 4 vCPUs (AMD EPYC).", "VASP, rVV10 single point, 2 runs (22 atoms): 50 s (16 k-points, spin-polarised, light settings) and 53 s (4×4×4 k-mesh) on 32 vCPUs (AMD EPYC).", "The learned potential PET-OMat, finite-difference Hessian to precondition DFT's relaxation (22 atoms): 16 s on 4 vCPUs (AMD EPYC).", "VASP, rVV10 relaxation (22 atoms, 16 k-points, 3 steps): 2.3 min on 32 vCPUs (AMD EPYC).", "VASP, rVV10 single point with band energies (22 atoms, 3×3×3 k-mesh, bands at 25 k-points): 1.9 min on 32 vCPUs (AMD EPYC).", "Together these used 3.2 vCPU-hours."]}}